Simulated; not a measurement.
{"formula": "LuCuO3", "space_group": "Pnma", "property": "Raman spectrum", "method": {"name": "harmonic modes at Γ, from force constants, Born charges and Raman tensors by perturbation theory in r²SCAN, with Placzek's formula for a powder's areas at 532 nm and 300 K, off resonance", "program": "The DFT code, with our own scripts for the modes, their symmetries and their areas", "known_error": "In our tests on 40 insulators, half of 110 measured Raman lines were met within 1.4%, and nine in ten within 7%."}, "notes": ["Strongest means of largest area. Widths aren't calculated, and a narrow line may stand taller.", "Only a few kinds of bond are examined in naming a mode's motion, so it may also stretch others."], "caution": "Some of these results are doubtful; see the notes after them.", "structure": {"cell": {"a": 6.124, "b": 6.878, "c": 5.133}, "sites": [["Lu", "4c", 0.1036, 0.25, 0.4763], ["Cu", "4a", 0, 0, 0], ["O", "4c", 0.4499, 0.25, 0.6274], ["O", "8d", 0.1544, 0.5522, 0.7026]], "relaxed_in": "r²SCAN", "starting_structure": "a calculated one from the Open Quantum Materials Database"}, "values": {"lines_allowed_by_symmetry": 24, "strongest_line_cm-1": null, "strongest_line_percent_of_area": null, "strongest_line_efficiency_1e-9_per_cm_per_sr": null, "total_efficiency_1e-9_per_cm_per_sr": null, "lines": [{"frequency_cm-1": 104, "symmetry": "Ag", "area_percent_of_strongest": null, "kinetic_energy_and_motion": "Lu 97%"}, {"frequency_cm-1": 108, "symmetry": "B2g", "area_percent_of_strongest": null, "kinetic_energy_and_motion": "Lu 99%"}, {"frequency_cm-1": 133, "symmetry": "Ag", "area_percent_of_strongest": null, "kinetic_energy_and_motion": "Lu 98%"}, {"frequency_cm-1": 139, "symmetry": "B3g", "area_percent_of_strongest": null, "kinetic_energy_and_motion": "Lu 100%"}, {"frequency_cm-1": 161, "symmetry": "B1g", "area_percent_of_strongest": null, "kinetic_energy_and_motion": "Lu 98%"}, {"frequency_cm-1": 162, "symmetry": "B2g", "area_percent_of_strongest": null, "kinetic_energy_and_motion": "Lu 99%"}, {"frequency_cm-1": 312, "symmetry": "B1g", "area_percent_of_strongest": null, "kinetic_energy_and_motion": "O 100%"}, {"frequency_cm-1": 331, "symmetry": "Ag", "area_percent_of_strongest": null, "kinetic_energy_and_motion": "O 98%"}, {"frequency_cm-1": 333, "symmetry": "Ag", "area_percent_of_strongest": null, "kinetic_energy_and_motion": "O 100%"}, {"frequency_cm-1": 337, "symmetry": "B1g", "area_percent_of_strongest": null, "kinetic_energy_and_motion": "O 98%"}, {"frequency_cm-1": 337, "symmetry": "B3g", "area_percent_of_strongest": null, "kinetic_energy_and_motion": "O 100%"}, {"frequency_cm-1": 347, "symmetry": "B2g", "area_percent_of_strongest": null, "kinetic_energy_and_motion": "O 99%"}, {"frequency_cm-1": 373, "symmetry": "B3g", "area_percent_of_strongest": null, "kinetic_energy_and_motion": "O 100%"}, {"frequency_cm-1": 377, "symmetry": "B2g", "area_percent_of_strongest": null, "kinetic_energy_and_motion": "O 99%"}, {"frequency_cm-1": 388, "symmetry": "Ag", "area_percent_of_strongest": null, "kinetic_energy_and_motion": "O 97%"}, {"frequency_cm-1": 421, "symmetry": "B2g", "area_percent_of_strongest": null, "kinetic_energy_and_motion": "O 100%"}, {"frequency_cm-1": 489, "symmetry": "B1g", "area_percent_of_strongest": null, "kinetic_energy_and_motion": "O 100%; stretches Cu–O"}, {"frequency_cm-1": 508, "symmetry": "B3g", "area_percent_of_strongest": null, "kinetic_energy_and_motion": "O 100%; stretches Cu–O"}, {"frequency_cm-1": 512, "symmetry": "Ag", "area_percent_of_strongest": null, "kinetic_energy_and_motion": "O 100%; stretches Cu–O"}, {"frequency_cm-1": 536, "symmetry": "Ag", "area_percent_of_strongest": null, "kinetic_energy_and_motion": "O 100%"}, {"frequency_cm-1": 549, "symmetry": "B2g", "area_percent_of_strongest": null, "kinetic_energy_and_motion": "O 99%"}, {"frequency_cm-1": 588, "symmetry": "B2g", "area_percent_of_strongest": null, "kinetic_energy_and_motion": "O 100%"}, {"frequency_cm-1": 605, "symmetry": "B1g", "area_percent_of_strongest": null, "kinetic_energy_and_motion": "O 100%; stretches Cu–O"}, {"frequency_cm-1": 617, "symmetry": "B3g", "area_percent_of_strongest": null, "kinetic_energy_and_motion": "O 100%; stretches Cu–O"}], "optical_modes_by_where_symmetry_allows_them": {"Raman": "7Ag + 5B1g + 7B2g + 5B3g", "infrared": "9B1u + 7B2u + 9B3u", "neither Raman nor infrared": "8Au"}, "mean_electronic_permittivity": 9.95}, "ground_state": {"method": "r²SCAN", "program": "dft", "energy_above_hull_meV_per_atom": 47, "magnetic_order": "none"}, "notes_on_the_results": {"notes": ["In r²SCAN the least direct gap is only 0.51 eV, under our limit of 0.7 eV, below which a response of third order depends strongly on the gap, and may not be converged. So the lines' areas are unsettled, and nothing that rests on them counts as a value.", "By the unsettled areas, the line of largest area, at 512 cm⁻¹ and of symmetry Ag, has an efficiency of 61979 × 10⁻⁹ per cm and steradian, and 42% of the area of all the lines. Together, they have 147735 × 10⁻⁹ per cm and steradian.", "In the vibration at 512 cm⁻¹, with the largest move of an atom taken as 0.1 Å, the first-order changes of length include +0.01 to +0.10 Å for Cu–O (1.83 to 1.87 Å long, and changing most at 1.83) and −0.03 to +0.01 Å for Lu–O (2.24 to 2.45 Å long, and changing most at 2.28).", "For the three strongest lines by the unsettled areas, the sites with at least 15% of the kinetic energy are: O2 (97%) in the Ag line at 512 cm⁻¹; O2 (98%) in the B2g line at 421 cm⁻¹; O2 (74%) and O1 (26%) in the B2g line at 588 cm⁻¹. An element's sites are numbered in the structure's order.", "With a least direct gap of only 0.51 eV in r²SCAN, the Raman strengths are rough, and in our test a gap of 1.2 eV gave ZnO the wrong strongest line. They grow fast as a gap narrows, so any error in the gap shows in them, and a laser of 2.33 eV that is near the real gap, or above it, gives other strengths, by resonance.", "A separate calculation of its harmonic spectrum, by frozen waves, found no imaginary mode at its own wavevectors.", "The remaining notes are on the crystal's structure and ground state.", "Learned potentials relaxed some other structures of this formula and put them higher, and DFT didn't calculate them, so one may still be lower.", "In r²SCAN, a gap as narrow as this crystal's is often half the real one, or less."]}, "run_times": {"this_property": ["r²SCAN DFPT Γ-point phonons, permittivity and Born charges with their ground state (20 atoms, 180 k-points, further k-points of its own for the field's response): 3.6 min on 16 vCPUs (AMD EPYC).", "r²SCAN DFPT Raman tensors and χ⁽²⁾ with their ground state (20 atoms, 80 k-points, 336-point k-mesh for the density and further k-points of its own for the field's response): 21 min on 16 vCPUs (Intel Xeon).", "Together these used 6.5 vCPU-hours."]}}